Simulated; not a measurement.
{"formula": "Ho(IO3)3", "space_group": "P2_1/c", "property": "relaxed structure and formation energy", "method": {"name": "r²SCAN", "program": "our DFT code", "known_error": "On compounds of trivalent lanthanides with 4f in the core in our tests, it missed measured volumes by 1.5% and five formation enthalpies by 0.1 eV per atom on average. Its competing phases and elements may have used any of our builds. Put on one zero, their energies agreed within 0.13 meV per atom in nine of ten, but about one magnetic run in fifty ended in another state."}, "notes": ["A learned potential took the relaxation's first steps, and DFT finished it. No distortion of lower symmetry was looked for, except any that an order of spins or orbitals brings, so the crystal may be unstable against one.", "The values with spin–orbit coupling rest on a further run, with no atom moved. All the others leave it out. In our tests on six compounds, our DFT code and VASP differed by 0.01 eV per atom on average in the coupling's effect on the formation energy.", "The hull is built from a list of measured and predicted phases of these elements, in the same method. Most of those were relaxed by a learned potential and then loosely by DFT, which in a few left the potential's cell as it was.", "A label such as I1 counts that element's sites, in the structure's order.", "Our list of phases has no other structure of this formula, so none was compared.", "Ho is calculated as trivalent, with its 4f electrons held in the core, so their moment and levels are left out. Its PAW file is pslibrary's, regenerated with an added f projector that was set by agreement with VASP.", "Holding 4f in the core leaves false steps in formation energy from one lanthanide to the next. In our tests against measurement, and relative to La₂O₃, the sesquioxides in plain r²SCAN are bound too weakly by 0.4 eV for each Pr, 0.25 for Nd and 0.1 for Sm, and too strongly by up to 0.1 for Tb to Er and 0.2 for Tm. Gd's and Lu's, with 4f in the valence, are 0.15 and 0.2 too weak on that scale. The steps are smaller in alloys. The energy above the hull mostly cancels these steps. A frozen 4f shell overstates the lanthanides' contraction. In our r²SCAN tests against measured cells, insulators' volumes were typically 2% too large with Pr or Nd and 1 to 2% too small with Dy to Tm, against 0.5% too large with Y, La or Lu.", "The gap in r²SCAN is usually too narrow, but the 4f levels that are left out, above all Pr's and Tb's, can really lie inside a wide gap, and make the real one narrower still.", "Its values with spin–orbit coupling are our DFT code's without it, plus the changes that VASP finds in r²SCAN, since our DFT code can't add it with our PAW files that hold 4f electrons in the core."], "values": {"formation_energy_eV_per_atom": -1.069, "energy_above_hull_meV_per_atom": 0, "band_gap_eV": 4.05, "gap_is_direct": false, "least_direct_gap_eV": 4.12, "density_g_per_cm3": 5.82, "volume_Å3_per_atom": 15.14, "magnetic_order_without_4f_moments": "none", "formation_energy_with_spin_orbit_eV_per_atom": -1.057, "band_gap_with_spin_orbit_eV": 4.0, "least_direct_gap_with_spin_orbit_eV": 4.03, "dimensions_of_bonding": 3, "is_polar": false, "nearest_neighbours_Å": {"I–O": 1.8, "Ho–O": 2.28}, "neighbours": {"Ho": "8 O (7 at 2.28 to 2.38 and 1 at 2.79 Å) [1 more O at 3.34 Å]", "I1 and I3": "3 O at 1.80 to 1.83 Å [IO₃ trigonal pyramid]", "I2": "4 O (2 at 1.83, 1 at 1.84 and 1 at 2.42 Å) [IO₃ trigonal pyramid]", "O1, O2, O3, O5, O8 and O9": "1 I at 1.80 to 1.83 Å and 1 Ho at 2.29 to 2.38 Å", "O4": "1 I at 1.83 Å and 2 Ho at 2.28 and 2.79 Å", "O6": "1 I at 1.82 Å", "O7": "2 I at 1.84 and 2.42 Å (105° apart)"}, "lowest_mixture_of_other_formulas": [{"formula": "I2O5", "space_group": "P2_1/c", "share_of_atoms": 0.538, "formation_energy_eV_per_atom": -0.221, "structure_is_from": "the Materials Project"}, {"formula": "HoO(IO3)", "space_group": "Pca2_1", "share_of_atoms": 0.462, "formation_energy_eV_per_atom": -1.903, "structure_is_by_analogy": true}], "energy_above_that_mixture_meV_per_atom": -72}, "measured": ["Measured on Ho(IO3)3 (phase not stated): density 5.92 g/cm³ (calculated X-ray density).", "Measured on Ho(IO3)3 (phase not stated): formation enthalpy -1381 kJ/mol (298.15 K).", "Measured on Ho(IO3)3 (phase not stated): formation enthalpy -330 kcal/mol (298 K).", "Measured on Ho(IO3)3 (phase not stated): formation enthalpy -1381 kJ/mol, or -1.101 eV/atom (298.15 K)."], "structure": {"cell": {"a": 8.698, "b": 6.042, "c": 16.478, "beta": 114.65}, "sites": [["Ho", "4e", 0.1477, 0.2119, 0.1048], ["I", "4e", 0.0766, 0.1883, 0.358], ["I", "4e", 0.3544, 0.6497, 0.5206], ["I", "4e", 0.4183, 0.5981, 0.8012], ["O", "4e", 0.0572, 0.0546, 0.6849], ["O", "4e", 0.0913, 0.6047, 0.6687], ["O", "4e", 0.1232, 0.1324, 0.4733], ["O", "4e", 0.1255, 0.6309, 0.4871], ["O", "4e", 0.3423, 0.1746, 0.256], ["O", "4e", 0.3448, 0.5852, 0.8895], ["O", "4e", 0.3517, 0.0638, 0.9405], ["O", "4e", 0.3621, 0.0138, 0.6372], ["O", "4e", 0.3905, 0.026, 0.1171]], "relaxed_in": "r²SCAN", "before_relaxation": {"source": "a calculated one from the Materials Project", "space_group": "P2_1/c", "cell": {"a": 8.666, "b": 5.994, "c": 16.383, "beta": 114.62}, "sites": [["Ho", "4e", 0.1464, 0.2131, 0.1041], ["I", "4e", 0.0767, 0.1879, 0.3566], ["I", "4e", 0.3564, 0.6514, 0.5209], ["I", "4e", 0.4182, 0.5997, 0.8004], ["O", "4e", 0.0568, 0.0569, 0.6872], ["O", "4e", 0.0934, 0.6064, 0.6696], ["O", "4e", 0.1205, 0.1282, 0.4719], ["O", "4e", 0.1269, 0.6275, 0.4868], ["O", "4e", 0.3428, 0.1762, 0.2563], ["O", "4e", 0.3427, 0.5879, 0.8886], ["O", "4e", 0.3537, 0.0668, 0.9411], ["O", "4e", 0.3624, 0.0124, 0.6367], ["O", "4e", 0.3918, 0.0258, 0.1177]]}}, "notes_on_the_results": {"notes": ["Through its 8 O, Ho shares edges with 1 Ho and 1 I, and corners with 6 I. Through its 3 O, I1 shares corners with 3 Ho. Through its 4 O, I2 shares edges with 1 Ho and 1 I, and a corner with 1 Ho. Through its 3 O, I3 shares corners with 2 Ho.", "The strongest bonds, judged by their lengths, form a three-dimensional network, which would be layers without the I–O bonds of 2.42 Å or more.", "The formation energy is relative to hcp Ho (taken without spin, though weak 5d moments would lower that metal by about 20 meV per atom in r²SCAN with 4f frozen), solid I₂ and O₂ molecules.", "The relaxed crystal is itself among the listed phases, one from the Materials Project, and the Materials Project or the COD lists a sample in its space group.", "No moments survive from a start with parallel spins.", "The band gap is indirect, from Γ to the zone-boundary point k = (0.5, 0, 0). The least direct gap lies at Γ. Here k is in the reciprocal axes of the conventional cell.", "In VASP's r²SCAN, the gap with spin–orbit coupling is 3.98 eV, against 4.03 eV without it."]}, "run_times": {"relaxation_and_ground_state": ["The learned potential PET-OMat, first guess at the structure, which DFT may not use (52 atoms): 18 s on 4 vCPUs (AMD EPYC).", "Our DFT code, r²SCAN single point, 2 runs (52 atoms): 17 s (12 k-points, spin-polarised) and 25 s (48 k-points) on 16 vCPUs (AMD EPYC).", "Our DFT code, r²SCAN relaxation (52 atoms, 12 k-points, 10 steps): 33 s on 16 vCPUs (AMD EPYC).", "Our DFT code, r²SCAN single point with band energies, 3 runs (52 atoms, 18 k-points): from 20 s (bands at 22 k-points) to 32 s (bands at 42 k-points) on 16 vCPUs (AMD EPYC), summing to 72 s."]}}